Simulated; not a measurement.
{"formula": "Li2CdSiS4", "space_group": "Pmn2_1", "property": "electric field gradients and quadrupole couplings", "method": {"name": "r²SCAN", "program": "dft", "known_error": "In our tests on 74 crystals, 83 quadrupole couplings of various elements lay typically 10% from the measured ones, and within 25% four times in five, though small ones can be far off."}, "notes": ["The gradients are for atoms at rest. Vzz is the tensor's principal value of largest size. A coupling is the size of eQVzz/h, for the isotope's tabulated quadrupole moment Q (Stone, IAEA, INDC(NDS)-0833, 2021). A site's number counts its element's sites in the structure's order.", "The remaining notes are on the crystal's structure and ground state.", "The gap in r²SCAN is typically 20 to 30% too narrow, by our tests."], "caution": "Some of these results are doubtful; see the notes after them.", "values": {"sites": {"Li": {"Vzz_1e21_V_per_m2": 0.043, "asymmetry": 0.69, "Vzz_axis": "at 45° to its shortest bond (to S)", "isotope": "7Li", "quadrupole_coupling_size_MHz": 0.042, "highest_NQR_line_MHz": 0.023}, "Cd": {"Vzz_1e21_V_per_m2": 2.64, "asymmetry": 0.05}, "Si": {"Vzz_1e21_V_per_m2": -0.073, "asymmetry": 0.19}, "S1": {"Vzz_1e21_V_per_m2": 11.0, "asymmetry": 0.84, "isotope": "33S", "quadrupole_coupling_size_MHz": 18.5, "highest_NQR_line_MHz": 10.3}, "S2": {"Vzz_1e21_V_per_m2": 11.3, "asymmetry": 0.78, "isotope": "33S", "quadrupole_coupling_size_MHz": 18.9, "highest_NQR_line_MHz": 10.3}, "S3": {"Vzz_1e21_V_per_m2": 10.7, "asymmetry": 0.75, "isotope": "33S", "quadrupole_coupling_size_MHz": 17.9, "highest_NQR_line_MHz": 9.75}}}, "structure": {"cell": {"a": 7.662, "b": 6.801, "c": 6.342}, "sites": [["Li", "4b", 0.2457, 0.1702, 0], ["Cd", "2a", 0, 0.3554, 0.4998], ["Si", "2a", 0, 0.6756, 1.0006], ["S", "2a", 0, 0.3761, 0.903], ["S", "2a", 0, 0.6947, 0.3361], ["S", "4b", 0.223, 0.8282, 0.8825]], "relaxed_in": "r²SCAN", "starting_structure": "a calculated one from the Open Quantum Materials Database"}, "ground_state": {"method": "r²SCAN", "program": "dft", "energy_above_hull_meV_per_atom": 0, "magnetic_order": "none"}, "notes_on_the_results": {"notes": ["Where the asymmetry is near 1, Vzz's sign and axis say little."]}, "run_times": {"this_property": ["r²SCAN single point with electric field gradients (16 atoms, 120 k-points): 18 s on 4 vCPUs (AMD EPYC)."]}}